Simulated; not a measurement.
{"formula": "Hf2(PO4)2(SO4)", "space_group": "Cc", "property": "large polarons", "method": {"name": "r²SCAN, by Fröhlich's model and Feynman's solution of it, from the band masses, the Born charges and the vibrations at Γ", "program": "dft", "known_error": "In our tests on six simple semiconductors and halides, the electrons' coupling lay within 20% of the value that follows from measurements in five (listed by Devreese, arXiv:cond-mat/0004497) and was half of it in CuCl (whose measured phonon we took from memory), and holes, edges of d or f bands and compounds of Pb, Bi or Po weren't tested."}, "notes": ["Spin–orbit coupling is left out. Where an edge is made of the levels of Hf, other than s levels, it can change that carrier's mass severalfold, and the other values change with the mass.", "Masses are in electron masses, at the polar phonons' energy from each band edge, and α is the Fröhlich coupling. The model leaves out short-range forces, which can trap a carrier whatever its α.", "Here k is in the reciprocal vectors of the cell that is given.", "The remaining notes are on the crystal's structure and ground state.", "The gap in r²SCAN is typically 20 to 30% too narrow, by our tests."], "caution": "Some of these results are doubtful; see the notes after them.", "values": {"electron_frohlich_coupling": null, "electron_polaron_binding_meV": null, "electron_polaron_mass_m_e": null, "hole_frohlich_coupling": null, "hole_polaron_binding_meV": null, "hole_polaron_mass_m_e": null, "mean_longitudinal_polar_phonon_meV": 74}, "structure": {"cell": {"a": 15.363, "b": 8.843, "c": 9.178, "beta": 124.27}, "sites": [["Hf", "4a", 0, 0.2397, 0], ["Hf", "4a", 0.2163, 0.2516, 0.6455], ["P", "4a", 0.1081, 0.0335, 0.8229], ["P", "4a", 0.2479, 0.3921, 0.3245], ["S", "4a", 0.4642, 0.1054, 0.8215], ["O", "4a", 0.0383, 0.1346, 0.8528], ["O", "4a", 0.0341, 0.0641, 0.1603], ["O", "4a", 0.0578, 0.3263, 0.4772], ["O", "4a", 0.1481, 0.3238, 0.1642], ["O", "4a", 0.1771, 0.0674, 0.483], ["O", "4a", 0.1761, 0.1324, 0.7888], ["O", "4a", 0.2485, 0.3671, 0.49], ["O", "4a", 0.2497, 0.4378, 0.7953], ["O", "4a", 0.3451, 0.3168, 0.3492], ["O", "4a", 0.3718, 0.1765, 0.804], ["O", "4a", 0.4614, 0.0576, 0.3474], ["O", "4a", 0.4623, 0.1299, 0.6622]], "relaxed_in": "r²SCAN", "starting_structure": "a calculated one from the Materials Project"}, "ground_state": {"method": "r²SCAN", "program": "dft", "energy_above_hull_meV_per_atom": 0, "magnetic_order": "none"}, "notes_on_the_results": {"notes": ["ε∞ is 2.69 and ε₀ is 7.48, and 1/ε∞ − 1/ε₀, as a mean over directions, is 0.238. The longitudinal polar modes that screen most lie between 35 and 157 meV. One mean stands for them only roughly.", "Electrons, at a point near k = (0.5, 0, −0.3): the conductivity mass is 3.2, and α uses ⟨√m⟩² = 6.3. Summed over the polar modes, α is 8.53, and with a mean phonon of 74 meV the length √(ħ/2mω) is 2.9 Å. The polaron is bound by 789 meV, and its mass is 240. By direction and band, the masses run from about 2.8 to 15 or more, so one mass stands for them only roughly. The polaron's binding and mass are unsure, since so strongly coupled a carrier may well trap itself and hop, which a large polaron's model doesn't describe. None of these numbers for the electrons counts as a value, since their band is so far from a parabola that the fitted conductivity mass may be far too light, and since in r²SCAN another valley at a point near k = (0, 0.41, 0), or a flat stretch of the band, lies within 0.05 eV of their edge, and the model leaves that out.", "Holes, at the zone-boundary point k = (1, 0, 0): the conductivity mass is 4.8, and α uses ⟨√m⟩² = 8.1. Summed over the polar modes, α is 9.70, and with a mean phonon of 74 meV the length √(ħ/2mω) is 2.5 Å. The polaron is bound by 955 meV, and its mass is 2000. With the band's anisotropy, the coupling is taken to add to the polaron's mass as α = 13.00 would in a round band. By direction and band, the masses run from about 2.3 to 97 or more, so one mass stands for them only roughly. The polaron's binding and mass are unsure, since so strongly coupled a carrier may well trap itself and hop, which a large polaron's model doesn't describe. None of these numbers for the holes counts as a value, since in r²SCAN another valley at Γ, or a flat stretch of the band, lies within 0.05 eV of their edge, and the model leaves that out."]}, "run_times": {"this_property": ["r²SCAN DFPT Γ-point phonons, permittivity and Born charges with their ground state (34 atoms, 3×3×3 k-mesh, further k-points of its own for the field's response): 3.8 min on 16 vCPUs (Intel Xeon).", "r²SCAN single point with band energies, 6 runs (34 atoms, 3×3×3 k-mesh): from 8 s (bands at 5 k-points) to 3.2 min (bands at 196 k-points) on 16 vCPUs, summing to 6.3 min.", "Together these used 2.7 vCPU-hours."]}}